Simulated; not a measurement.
{"formula": "Sn2P2S6", "space_group": "C2/m", "property": "band gap under pressure", "method": {"name": "r²SCAN+rVV10, from cells of slightly less and more volume with the shape and atoms relaxed, at 0 K", "program": "dft", "known_error": "In our tests of r²SCAN on nine mostly stiff crystals without moments, the gap's dE/d ln V was on average 1.0 eV from the measured one and its dE/dP 7 meV per GPa, though a soft crystal's error per GPa can be many times that."}, "notes": ["Its molecules, chains or layers are only weakly bound to one another, so the modulus, and any slope per GPa, is rough.", "The slopes leave out spin–orbit coupling, which can change them.", "The remaining notes are on the crystal's structure and ground state.", "The gap in r²SCAN+rVV10 is typically 20 to 30% too narrow, by our tests."], "caution": "Some of these results are doubtful; see the notes after them.", "values": {"gap_slope_with_pressure_meV_per_GPa": -336, "gap_slope_with_log_volume_eV": 5.2, "least_direct_gap_slope_with_log_volume_eV": 5.08, "hydrostatic_bulk_modulus_GPa": 15.5}, "structure": {"cell": {"a": 6.133, "b": 12.763, "c": 6.839, "beta": 107.93}, "sites": [["Sn", "4g", 0, 0.158, 0], ["P", "4i", 0.4454, 0, 0.828], ["S", "4i", 0.2468, 0, 0.2398], ["S", "8j", 0.225, 0.3663, 0.2707]], "relaxed_in": "r²SCAN+rVV10", "starting_structure": "a calculated one from the Alexandria database"}, "ground_state": {"method": "r²SCAN+rVV10", "program": "dft", "energy_above_hull_meV_per_atom": 76, "band_gap_eV": 1.21, "band_gap_with_spin_orbit_eV": 1.19, "magnetic_order": "none"}, "notes_on_the_results": {"notes": ["With 2% less and more volume (steps of 0.02 in ln V), and the shape and atoms relaxed, the pressure changes by +0.34 and −0.28 GPa, which is a bulk modulus of 15.5 GPa. Each 1% of volume changes a by −0.01%, b by 0.52% and c by 0.43%, and the angles too.", "The r²SCAN+rVV10 gap changes by −105 meV when squeezed and by +103 meV when stretched, so dE/d ln V is 5.20 eV and dE/dP is −335.9 meV per GPa.", "The least direct gap changes by −103 meV when squeezed and by +101 meV when stretched, so its dE/d ln V is 5.08 eV and its dE/dP is −328.5 meV per GPa.", "A small strain leads to a lower energy, so the structure may be unstable, and these results are for it with its symmetry kept.", "The remaining notes are on the crystal's structure and ground state.", "The crystal lies 76 meV per atom above another structure of this formula, a measured one (COD 7222638) in space group Pc."]}, "run_times": {"this_property": ["r²SCAN+rVV10 relaxation in a fixed cell, 9 runs (10 atoms, 180 k-points): from 6 s (1 step) to 24 s (6 steps) on 16 vCPUs (Intel Xeon), summing to 2.2 min.", "r²SCAN+rVV10 single point with band energies, 3 runs (10 atoms, 36 k-points, bands at 47 k-points): 16 to 17 s each on 4 vCPUs (Intel Xeon), summing to 50 s.", "Together these used 39 vCPU-minutes."]}}